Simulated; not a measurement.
{"formula": "C12H20N2O6", "space_group": "P-1", "property": "Bader charges", "method": {"name": "r²SCAN+rVV10, with Bader's analysis of the density", "program": "our DFT code", "known_error": "In our tests on over 100 crystals, our DFT code's and VASP's mean charges of an element differed by 0.01 e in the median, and by about 0.3 e at most, in perchlorates, where our DFT code's match a calculation with all the electrons."}, "notes": ["Sites are numbered by element in the order of the structure's list, and are given only where an element's atoms differ by 0.05 e or more.", "A Bader charge is not an oxidation state: in a salt it's usually smaller, and in an alloy it also counts how the atoms share the space.", "Our own script averages the atoms' charges, and gives any maximum of the density on a bond between two like atoms of a non-metal or metalloid to those atoms.", "The remaining notes are on the crystal's structure and ground state.", "In a crystal of molecules, the gap in r²SCAN+rVV10 was typically 35 to 45% narrower than by G₀W₀ in our tests."], "structure": {"cell": {"a": 5.677, "b": 6.339, "c": 9.747, "alpha": 77.91, "beta": 79.32, "gamma": 70.65}, "sites": [["C", "2i", 0.0186, 0.3382, 0.2438], ["C", "2i", 0.0377, 0.8243, 0.8333], ["C", "2i", 0.1545, 0.1554, 0.0318], ["C", "2i", 0.2276, 0.411, 0.1483], ["C", "2i", 0.4168, 0.924, 0.5129], ["C", "2i", 0.4197, 0.8283, 0.3835], ["H", "2i", 0.0193, 0.9899, 0.7689], ["H", "2i", 0.067, 0.196, 0.9352], ["H", "2i", 0.0772, 0.2627, 0.3483], ["H", "2i", 0.1413, 0.5107, 0.7406], ["H", "2i", 0.2296, 0.7587, 0.8598], ["H", "2i", 0.222, 0.0154, 0.5485], ["H", "2i", 0.2885, -0.0143, 0.0345], ["H", "2i", 0.2833, 0.6382, 0.3152], ["H", "2i", 0.421, 0.3501, 0.9534], ["H", "2i", 0.473, 0.7822, 0.5984], ["O", "2i", 0.2696, 0.6988, 0.4057], ["O", "2i", 0.3308, 0.5444, 0.1721], ["O", "2i", 0.4563, 0.134, 0.7297], ["N", "2i", 0.2853, 0.3172, 0.0323]], "relaxed_in": "r²SCAN+rVV10", "starting_structure": "a measured one from the Crystallography Open Database"}, "values": {"mean_charges_e": {"C": 0.59, "H": 0.16, "O": -1.26, "N": -1.33}, "charges_of_unlike_sites_e": {"C1": -0.02, "C2": 0.01, "C3": 0.37, "C4": 1.51, "C5": 0.0, "C6": 1.66, "H1": 0.03, "H2": 0.05, "H3": 0.04, "H4": 0.07, "H5": 0.03, "H6": 0.06, "H7": 0.04, "H8": 0.65, "H9": 0.51, "H10": 0.06}, "mean_basin_volumes_Å3": {"C": 7.2, "H": 5.1, "O": 17.0, "N": 12.6}}, "ground_state": {"method": "r²SCAN+rVV10", "program": "our DFT code", "energy_above_hull_meV_per_atom": 111, "magnetic_order": "none"}, "notes_on_the_results": {"notes": ["The remaining notes are on the crystal's structure and ground state.", "Its volume ends 7% smaller than in the measured structure from which it began. The calculation leaves out thermal and zero-point expansion."]}, "run_times": {"this_property": ["Our DFT code, r²SCAN+rVV10 single point with Bader charges (40 atoms, 126 k-points): 30 s on 16 vCPUs (AMD EPYC)."]}}